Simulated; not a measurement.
{"formula": "Sr2SnS3F2", "space_group": "Pnma", "property": "the band gap in LAK, TASK, mTASK or HLE17, semilocal stand-ins for a hybrid", "method": {"name": "a meta-GGA made for gaps, starting from the crystal as relaxed in r²SCAN", "program": "VASP 6.6.1", "settings": {"functional": "TASK"}, "run_in": "TASK", "in_general": "Each meta-GGA is self-consistent on the ground state's structure and magnetic order, without spin–orbit coupling. Against measured gaps, our mean signed errors for s–p semiconductors and for insulators over 4.5 eV were: TASK +0.1 and −0.5 eV, mTASK +0.4 and +0.5, LAK −0.2 and −2.4, HLE17 −0.3 and −1.7, and r²SCAN −0.6 and −2.5. All were low for oxides with empty d shells, and TASK averaged −0.7 in oxides and fluorides. VASP gives the levels, and our own scripts find the band edges. Any check in GPAW calls Libxc through a wrapper of our own for LAK and HLE17, and makes some of its PAW files afresh."}, "structure": {"cell": {"a": 5.967, "b": 18.898, "c": 5.975}, "sites": [["Sr", "8d", 0.2469, 0.073, -0.0024], ["Sn", "4c", 0.343, 0.25, 0.5727], ["S", "4c", 0.2511, 0.25, -0.0238], ["S", "8d", 0.2571, 0.6326, -0.0137], ["F", "8d", 0.0008, 0.4997, 0.2525]], "relaxed_in": "r²SCAN", "starting_structure": "a measured one from the Crystallography Open Database"}, "values": {"band_gap_in_TASK_in_eV": 3.12, "excess_of_the_least_direct_gap_over_the_band_gap_in_TASK_in_eV": 0}, "notes_on_the_results": {"notes": ["Band gap in TASK, by VASP, on the structure that r²SCAN gave: 3.12 eV, direct, at Γ.", "Band gap in r²SCAN itself, by our DFT code in the ground state: 2.53 eV, direct, at Γ."]}, "run_times": {"this_calculation": ["VASP, TASK ground state and band-edge search (32 atoms, 16 k-points): 24 min on 16 vCPUs (AMD EPYC)."]}}